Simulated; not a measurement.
{"series": "The ions of TaH₅₋ₙFₙ, in the gas", "what_changes": "the number of H ligands that F replaces, n", "about": "These values are gathered from the members' own records, and the series may have further members that aren't given here. A pair of members is compared in the methods that have both. The methods disagree on it if two put it in opposite orders, each by more than any stated margin, and it's otherwise too close to tell if one is within that margin. Signs are counted likewise. A percentage is null where the mean size is within the margin. Agreement between methods doesn't show that they're right.", "quantities": [{"quantity": "the vertical ionisation energy, in eV", "methods_and_checks": ["Single points in PySCF, in a triple-zeta basis with diffuse functions (quadruple zeta for CCSD(T)), on ωB97X-D3(BJ) structures, with a shared spin–orbit shift and, unless the value is vertical, zero-point energy. A member may never have been made. The check that follows covers only the members that are marked as within it. On 24 measured vertical ionisation energies of transition metals' compounds (d⁰ and d¹⁰ halides and oxides, metallocenes and two carbonyls), ωB97M-V is off by a mean of 0.22 eV (2.3%), which passes the limit of 5% that was set beforehand, as do its trends."], "members": [{"member": "TaH5", "ωB97M-V": 11.06, "PBE0-D3(BJ)": 10.85, "r²SCAN-D4": 10.73, "B2GP-PLYP-D3(BJ)": 11.07, "CCSD(T)": 11.06}, {"member": "TaH2F3", "ωB97M-V": 12.0, "PBE0-D3(BJ)": 11.76, "r²SCAN-D4": 11.55, "B2GP-PLYP-D3(BJ)": 11.89, "CCSD(T)": 11.94}, {"member": "TaHF4", "ωB97M-V": 12.94, "PBE0-D3(BJ)": 12.69, "r²SCAN-D4": 12.44, "B2GP-PLYP-D3(BJ)": 12.76, "CCSD(T)": 12.86}, {"member": "TaF5", "ωB97M-V": 15.13, "PBE0-D3(BJ)": 14.59, "r²SCAN-D4": 13.97, "B2GP-PLYP-D3(BJ)": 15.41, "CCSD(T)": 15.39}], "agreement": {"margin": 0.05, "all methods": {"on_each_member's_sign": {"agree": 4, "disagree": 0}, "on_each_pair's_order": {"agree": 6, "disagree": 0}}, "PBE0-D3(BJ) against ωB97M-V": {"on_each_member's_sign": {"agree": 4, "disagree": 0}, "on_each_pair's_order": {"agree": 6, "disagree": 0}, "mean_difference": -0.31, "mean_absolute_difference_as_percent_of_the_mean_size": 2.4, "mean_absolute_difference_in_changes_between_members_as_percent_of_their_mean_size": 7.6}, "r²SCAN-D4 against ωB97M-V": {"on_each_member's_sign": {"agree": 4, "disagree": 0}, "on_each_pair's_order": {"agree": 6, "disagree": 0}, "mean_difference": -0.61, "mean_absolute_difference_as_percent_of_the_mean_size": 4.8, "mean_absolute_difference_in_changes_between_members_as_percent_of_their_mean_size": 19.3}, "B2GP-PLYP-D3(BJ) against ωB97M-V": {"on_each_member's_sign": {"agree": 4, "disagree": 0}, "on_each_pair's_order": {"agree": 6, "disagree": 0}, "mean_difference": 0.0, "mean_absolute_difference_as_percent_of_the_mean_size": 1.1, "mean_absolute_difference_in_changes_between_members_as_percent_of_their_mean_size": 11.4}, "CCSD(T) against ωB97M-V": {"on_each_member's_sign": {"agree": 4, "disagree": 0}, "on_each_pair's_order": {"agree": 6, "disagree": 0}, "mean_difference": 0.03, "mean_absolute_difference_as_percent_of_the_mean_size": 0.8, "mean_absolute_difference_in_changes_between_members_as_percent_of_their_mean_size": 8.2}}}, {"quantity": "the adiabatic ionisation energy, in eV", "methods_and_checks": ["Single points in PySCF, in a triple-zeta basis with diffuse functions (quadruple zeta for CCSD(T)), on ωB97X-D3(BJ) structures, with a shared spin–orbit shift and, unless the value is vertical, zero-point energy. A member may never have been made. Each ion has the lowest form that any start reached. Other isomers weren't searched for, and may lie lower. The check that follows covers only the members that are marked as within it. On 23 measured adiabatic ionisation energies of transition metals' compounds (small oxides, carbonyls, Cp compounds and three monofluorides), ωB97M-V is off by a mean of 0.22 eV (2.9%), which passes the limit of 5% that was set beforehand, as do its trends."], "members": [{"member": "TaH5", "note": "TaH5⁺ has 1 new H–H contact at a bonding distance (0.80 Å). So this value isn't comparable with an intact ion's.", "ωB97M-V": 8.52, "PBE0-D3(BJ)": 8.46, "r²SCAN-D4": 8.49, "B2GP-PLYP-D3(BJ)": 8.46, "CCSD(T)": 8.51}, {"member": "TaH2F3", "note": "TaH2F3⁺ has 1 new H–H contact at a bonding distance (0.76 Å). So this value isn't comparable with an intact ion's.", "ωB97M-V": 9.0, "PBE0-D3(BJ)": 8.97, "r²SCAN-D4": 8.94, "B2GP-PLYP-D3(BJ)": 8.95, "CCSD(T)": 9.0}, {"member": "TaHF4", "note": "TaHF4⁺ has 1 stretched or broken Ta–H bond (2.98 Å) and 1 new F–H contact at a bonding distance (0.94 Å). So this value isn't comparable with an intact ion's.", "ωB97M-V": 10.12, "PBE0-D3(BJ)": 10.1, "r²SCAN-D4": 10.2, "B2GP-PLYP-D3(BJ)": 10.15, "CCSD(T)": 10.13}, {"member": "TaF5", "ωB97M-V": 13.36, "PBE0-D3(BJ)": 13.26, "r²SCAN-D4": 13.32, "B2GP-PLYP-D3(BJ)": 13.38, "CCSD(T)": 13.42}], "agreement": {"margin": 0.05, "all methods": {"on_each_member's_sign": {"agree": 4, "disagree": 0}, "on_each_pair's_order": {"agree": 6, "disagree": 0}}, "PBE0-D3(BJ) against ωB97M-V": {"on_each_member's_sign": {"agree": 4, "disagree": 0}, "on_each_pair's_order": {"agree": 6, "disagree": 0}, "mean_difference": -0.0525, "mean_absolute_difference_as_percent_of_the_mean_size": 0.5, "mean_absolute_difference_in_changes_between_members_as_percent_of_their_mean_size": 1.7}, "r²SCAN-D4 against ωB97M-V": {"on_each_member's_sign": {"agree": 4, "disagree": 0}, "on_each_pair's_order": {"agree": 6, "disagree": 0}, "mean_difference": -0.0125, "mean_absolute_difference_as_percent_of_the_mean_size": 0.5, "mean_absolute_difference_in_changes_between_members_as_percent_of_their_mean_size": 2.7}, "B2GP-PLYP-D3(BJ) against ωB97M-V": {"on_each_member's_sign": {"agree": 4, "disagree": 0}, "on_each_pair's_order": {"agree": 6, "disagree": 0}, "mean_difference": -0.015, "mean_absolute_difference_as_percent_of_the_mean_size": 0.4, "mean_absolute_difference_in_changes_between_members_as_percent_of_their_mean_size": 2.2}, "CCSD(T) against ωB97M-V": {"on_each_member's_sign": {"agree": 4, "disagree": 0}, "on_each_pair's_order": {"agree": 6, "disagree": 0}, "mean_difference": 0.015, "mean_absolute_difference_as_percent_of_the_mean_size": 0.2, "mean_absolute_difference_in_changes_between_members_as_percent_of_their_mean_size": 1.4}}}, {"quantity": "the adiabatic electron affinity, in eV", "methods_and_checks": ["Single points in PySCF, in a triple-zeta basis with diffuse functions (quadruple zeta for CCSD(T)), on ωB97X-D3(BJ) structures, with a shared spin–orbit shift and, unless the value is vertical, zero-point energy. A member may never have been made. Each ion has the lowest form that any start reached. Other isomers weren't searched for, and may lie lower. The check that follows covers only the members that are marked as within it. On 36 measured adiabatic electron affinities of transition metals' compounds (mostly oxides and carbonyls, with only two halides), ωB97M-V is off by a mean of 0.20 eV (9.8%), which passes the limit of 12% that was set beforehand, as do its trends."], "members": [{"member": "TaH5", "ωB97M-V": 1.4, "PBE0-D3(BJ)": 1.34, "r²SCAN-D4": 1.33, "B2GP-PLYP-D3(BJ)": 1.27, "CCSD(T)": 1.37}, {"member": "TaH2F3", "ωB97M-V": 1.37, "PBE0-D3(BJ)": 1.26, "r²SCAN-D4": 1.21, "B2GP-PLYP-D3(BJ)": 1.28, "CCSD(T)": 1.38}, {"member": "TaHF4", "ωB97M-V": 1.21, "PBE0-D3(BJ)": 1.1, "r²SCAN-D4": 1.04, "B2GP-PLYP-D3(BJ)": 1.11, "CCSD(T)": 1.17}, {"member": "TaF5", "ωB97M-V": 1.2, "PBE0-D3(BJ)": 1.1, "r²SCAN-D4": 1.03, "B2GP-PLYP-D3(BJ)": 1.1, "CCSD(T)": 1.16}], "agreement": {"margin": 0.05, "all methods": {"on_each_member's_sign": {"agree": 4, "disagree": 0}, "on_each_pair's_order": {"agree": 4, "disagree": 0, "too_close_to_tell": 2}}, "PBE0-D3(BJ) against ωB97M-V": {"on_each_member's_sign": {"agree": 4, "disagree": 0}, "on_each_pair's_order": {"agree": 4, "disagree": 0, "too_close_to_tell": 2}, "mean_difference": -0.095, "mean_absolute_difference_as_percent_of_the_mean_size": 7.3, "mean_absolute_difference_in_changes_between_members_as_percent_of_their_mean_size": 21.1}, "r²SCAN-D4 against ωB97M-V": {"on_each_member's_sign": {"agree": 4, "disagree": 0}, "on_each_pair's_order": {"agree": 4, "disagree": 0, "too_close_to_tell": 2}, "mean_difference": -0.142, "mean_absolute_difference_as_percent_of_the_mean_size": 11.0, "mean_absolute_difference_in_changes_between_members_as_percent_of_their_mean_size": 40.8}, "B2GP-PLYP-D3(BJ) against ωB97M-V": {"on_each_member's_sign": {"agree": 4, "disagree": 0}, "on_each_pair's_order": {"agree": 4, "disagree": 0, "too_close_to_tell": 2}, "mean_difference": -0.105, "mean_absolute_difference_as_percent_of_the_mean_size": 8.1, "mean_absolute_difference_in_changes_between_members_as_percent_of_their_mean_size": 15.8}, "CCSD(T) against ωB97M-V": {"on_each_member's_sign": {"agree": 4, "disagree": 0}, "on_each_pair's_order": {"agree": 4, "disagree": 0, "too_close_to_tell": 2}, "mean_difference": -0.025, "mean_absolute_difference_as_percent_of_the_mean_size": 2.3, "mean_absolute_difference_in_changes_between_members_as_percent_of_their_mean_size": 21.1}}}, {"quantity": "the peak of the total cross section for ionisation by electrons, in Å²", "methods_and_checks": ["The binary-encounter-Bethe (BEB) model, on PySCF's Hartree–Fock orbitals with its threshold moved to DFT's ionisation energy, or on G₀W₀'s levels from ωB97X-D3(BJ). Both have core potentials beyond Ne. On 1 measured peak cross section of a transition metal's compound, BEB on Hartree–Fock's levels is off by 0.30 Å² (2.0%), but that is too few to judge."], "members": [{"member": "TaH5", "BEB on Hartree–Fock's levels": 7.42, "BEB on G₀W₀'s levels": 7.82}, {"member": "TaH2F3", "BEB on Hartree–Fock's levels": 7.07, "BEB on G₀W₀'s levels": 8.36}, {"member": "TaHF4", "BEB on Hartree–Fock's levels": 7.31, "BEB on G₀W₀'s levels": 8.83}, {"member": "TaF5", "BEB on Hartree–Fock's levels": 7.78, "BEB on G₀W₀'s levels": 9.39}], "agreement": {"BEB on G₀W₀'s levels against BEB on Hartree–Fock's levels": {"on_each_member's_sign": {"agree": 4, "disagree": 0}, "on_each_pair's_order": {"agree": 4, "disagree": 2}, "mean_difference": 1.21, "mean_absolute_difference_as_percent_of_the_mean_size": 16.3, "mean_absolute_difference_in_changes_between_members_as_percent_of_their_mean_size": 172.3}}}, {"quantity": "the mean static electronic polarisability, in Å³", "methods_and_checks": ["ωB97M-V without its VV10 term, in PySCF, with all electrons in x2c-TZVPPall and diffuse functions. The polarisability is the electronic part alone, from the dipole in small static fields. The check that follows covers only the members that are marked as within it. On 16 measured polarisabilities (of hydrides, halides, three metallocenes and OsO4), ωB97M-V is off by a mean of 0.31 Å³ (3.6%), which passes the limit of 6% that was set beforehand, as do its trends."], "members": [{"member": "TaH5", "ωB97M-V": 7.36}, {"member": "TaH2F3", "ωB97M-V": 6.46}, {"member": "TaHF4", "ωB97M-V": 6.16}, {"member": "TaF5", "ωB97M-V": 5.88}]}]}